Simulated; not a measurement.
{"formula": "SrCaAg2Bi2", "space_group": "P-3m1", "property": "plasma frequency and Fermi velocity", "method": {"name": "r²SCAN+rVV10", "program": "The DFT code and BoltzTraP2 26.3.1", "known_error": "In our tests on 28 metals, its plasma frequencies missed the measured ones by 13% in the median and were mostly too high, most of all in the magnets Fe and FeSn, at 1.7 and 2.6 times the measured."}, "notes": ["BoltzTraP2 interpolated the bands from 7686 irreducible k-points. The sums over the Fermi surface are at 300 K, without spin–orbit coupling. The plasma frequency is Drude's, unscreened. All electrons are taken to have one mean free path λ, which isn't calculated. Correlations that make electrons heavier are left out."], "caution": "Some of these results are doubtful; see the notes after them.", "structure": {"cell": {"a": 4.848, "c": 8.229}, "sites": [["Sr", "1a", 0, 0, 0], ["Ca", "1b", 0, 0, 0.5], ["Ag", "2d", "1/3", "2/3", 0.2961], ["Bi", "2d", "1/3", "2/3", 0.7469]], "relaxed_in": "r²SCAN+rVV10", "starting_structure": "a calculated one from the Alexandria database"}, "values": {"plasma_frequency_eV": 0.53, "rms_fermi_velocity_1e5_m_per_s": 3.53, "resistivity_times_mean_free_path_1e-16_ohm_m2": 694, "lowest_plasma_frequency_eV": 0.29, "highest_plasma_frequency_eV": 0.61, "resistivity_times_mean_free_path_along_best_axis_1e-16_ohm_m2": 533, "resistivity_times_mean_free_path_along_worst_axis_1e-16_ohm_m2": null}, "ground_state": {"method": "r²SCAN+rVV10", "program": "dft", "energy_above_hull_meV_per_atom": 15, "magnetic_order": "none"}, "notes_on_the_results": {"notes": ["The plasma frequency is 0.61 eV in the ab plane and 0.29 along c, with a root mean square of 0.53. On their own k-mesh, these sums have 0.024 states per eV and atom at the Fermi level.", "The resistivity times λ is 533 × 10⁻¹⁶ Ω m² in the ab plane and 1800 along c, with a harmonic mean of 694. A product of over 999 isn't given as a value, since it is only rough, and the k-mesh's noise can make it far too low.", "In this method it has few carriers, whose number rests on a slight overlap of the bands, so these figures are only rough.", "The remaining notes are on the crystal's structure and ground state.", "The ground state's bands, in r²SCAN+rVV10, touch or overlap only slightly, and that functional can close a real gap.", "Spin–orbit coupling takes the ground state's density of states at the Fermi level from 0.02 to 0.05 per eV per atom."]}, "run_times": {"this_property": ["r²SCAN+rVV10 single point with band energies (6 atoms, 320 k-points, bands at 54 k-points): 15 s on 4 vCPUs (AMD EPYC).", "r²SCAN+rVV10 single point with band energies, 14 runs (6 atoms, 320 k-points): from 8 s (bands at 161 k-points) to 37 s (bands at 1,921 k-points) on 16 vCPUs (AMD EPYC), summing to 3.9 min.", "BoltzTraP2, band interpolation and Boltzmann transport, 5 runs (6 atoms, 4 bands): from 4 s (54 irreducible k-points) to 47 s (2,555 irreducible k-points) on 4 vCPUs, summing to 67 s.", "BoltzTraP2, band interpolation and Boltzmann transport (6 atoms, 4 bands, 7,686 irreducible k-points): 4.0 min on 32 vCPUs (Intel Xeon).", "Together these used 3.2 vCPU-hours."]}}